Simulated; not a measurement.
{"formula": "Sc2Pd4GeSi", "space_group": "Amm2", "property": "Bader charges", "method": {"name": "r²SCAN, with Bader's analysis of the density", "program": "our DFT code", "known_error": "In our tests on over 100 crystals, our DFT code's and VASP's mean charges of an element differed by 0.01 e in the median, and by about 0.3 e at most, in perchlorates, where our DFT code's match a calculation with all the electrons."}, "notes": ["A Bader charge is not an oxidation state: in a salt it's usually smaller, and in an alloy it also counts how the atoms share the space.", "Our own script averages the atoms' charges, and gives any maximum of the density on a bond between two like atoms of a non-metal or metalloid to those atoms.", "Electrons between the atoms, as in an electride, count as an atom's unless the density has a maximum there."], "values": {"mean_charges_e": {"Sc": 1.65, "Pd": -0.87, "Ge": -0.09, "Si": 0.26}, "mean_basin_volumes_Å3": {"Sc": 10.9, "Pd": 19.8, "Ge": 15.4, "Si": 13.4}}, "structure": {"cell": {"a": 7.128, "b": 3.652, "c": 9.977}, "sites": [["Sc", "2a", 0, 0, 0], ["Sc", "2b", 0.5, 0, 0.0906], ["Pd", "4c", 0.2032, 0, 0.6809], ["Pd", "4c", 0.3073, 0, 0.405], ["Ge", "2a", 0, 0, 0.2818], ["Si", "2b", 0.5, 0, 0.8088]], "relaxed_in": "r²SCAN", "starting_structure": "a calculated one from the Open Quantum Materials Database"}, "ground_state": {"method": "r²SCAN", "program": "our DFT code", "energy_above_hull_meV_per_atom": 39, "magnetic_order": "none"}, "run_times": {"this_property": ["Our DFT code, r²SCAN single point with Bader charges (8 atoms, 750 k-points): 66 s on 4 vCPUs (AMD EPYC)."]}}